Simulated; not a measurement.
{"formula": "La6MoO12", "space_group": "R-3", "property": "point defect", "of": {"defect": "Mo on La's site"}, "method": {"name": "HSE06 supercell at one k-point, with the atoms held where r²SCAN left them after a search in PBEsol, and corrected for its size", "program": "VASP 6.6.1, with our DFT code for the band gap and the permittivities, and pydefect 0.10.1 for the correction", "known_error": "This sort of defect wasn't checked systematically, but donors' levels deeper than 0.1 eV were 0.3 eV from measured ones on average, and anion vacancies' 0.5 eV."}, "notes": ["Charges from +3 to +1 were calculated, in a supercell of 57 atoms whose images lie 9.9 Å apart. There, at one mean-value k-point, away from Γ, VASP relaxed 13 defect structures with PBEsol, and then, with r²SCAN, the best at each charge that the defect held. A relaxation stops, often at its first step in the second functional, once it is predicted to gain under 4 meV more in the first or 8 meV in the second, and that gain is counted. One that runs out of steps may have up to 50 meV left. The size correction (after Kumagai and Oba) uses a static permittivity of 22 to 36 by axis.", "Where Mo has a partly filled d or f shell, its levels are less sure, since its structures and spins come from semilocal functionals, and a hybrid too can misplace such a shell.", "Each charge's spin was chosen at a k-point that splits degenerate levels, and in PBEsol unless another came close there, so a higher one may be the true one. Only the nearest neighbours are listed, so longer bonds may be left out.", "In such a compound of Mo, HSE06's gap may be too wide as well as too narrow, and the levels' depths err with it.", "The remaining notes are on the crystal's structure and ground state.", "The gap in r²SCAN is typically 20 to 30% too narrow, by our tests."], "caution": "Some of these results are doubtful; see the notes after them.", "structure": {"cell": {"a": 10.294, "c": 9.939}, "sites": [["La", "18f", 0.0482, 0.2566, 0.6486], ["Mo", "3a", 0, 0, 0], ["O", "18f", 0.0375, 0.2277, 0.4046], ["O", "18f", 0.0403, 0.1754, 0.8939]], "relaxed_in": "r²SCAN", "starting_structure": "a calculated one from the Alexandria database"}, "values": {"host_band_gap_eV": 3.72, "stable_charges": [3, 2, 1, 0], "further_charges_may_be_stable": true, "transition_levels": [{"charges": "+3/+2", "above_valence_band_eV": 2.72, "below_conduction_band_eV": 1.0}, {"charges": "+2/+1", "above_valence_band_eV": 3.1, "below_conduction_band_eV": 0.63}, {"charges": "+1/0", "above_valence_band_eV": null, "below_conduction_band_eV": null}]}, "ground_state": {"method": "r²SCAN", "program": "our DFT code", "energy_above_hull_meV_per_atom": 8, "magnetic_order": "none"}, "notes_on_the_results": {"notes": ["VASP then ran HSE06 on three of the defect's structures and on the perfect cell, with the atoms held. Those are the states that were stable in r²SCAN or might become so, with any other spin that lay lowest in PBEsol but that neither of the two could hold, and the hybrid hasn't tested any other charge. The valence-band top is the perfect cell's highest level, moved by r²SCAN's step from its k-point to the true top, and the gap of 3.7 eV is HSE06's by our DFT code.", "As the Fermi level rises through the gap, the defect's charge goes from +3 to +2, then +1, then 0. (+3/+2) lies 2.72 eV above the valence-band top and 1.00 eV below the conduction-band bottom. (+2/+1) lies 3.10 eV above the valence-band top and 0.63 eV below the conduction-band bottom. (+1/0) isn't settled: at a charge of 0, a further electron may well be held like the one before it, but this method can't show by how much. It isn't known whether the defect can turn negative.", "Counting from the valence-band top, the study from r²SCAN's energies, in the same gap, has (+3/+2) at 2.84 eV; (+2/+1) at 3.03 eV; (+1/0) not settled.", "At a charge of +3, it has 5 O at 1.76 to 1.92 Å, where La had 7 O at 2.33 to 2.76 Å (of which 2 O are now 3.28 to 3.62 Å away), and lies 0.5 Å off the site, and one O atom has moved 1.0 Å towards the defect's site. At a charge of +2, with one unpaired electron and 84% of the atoms' spin on one Mo, it has 5 O at 1.79 to 2.01 Å, where La had 7 O at 2.33 to 2.76 Å (of which 2 O are now 3.17 to 3.55 Å away), and lies 0.5 Å off the site, and 2 O atoms have moved 0.7 to 0.9 Å towards the defect's site. At a charge of +1, with two unpaired electrons and 87% of the atoms' spin on two Mo, it has 5 O at 1.85 to 2.09 Å, where La had 7 O at 2.33 to 2.76 Å (of which 2 O are now 3.44 to 3.57 Å away), and lies 0.6 Å off the site, and one O atom has moved 0.8 Å towards the defect's site.", "At a charge of +1, HSE06 leaves a force of 1.3 eV/Å, net of any in the perfect cell, on an atom, so that state might gain up to some tenths of an eV by relaxing."]}, "run_times": {"this_property": ["Our DFT code, r²SCAN single point (19 atoms, 54 k-points): 9 s on 4 vCPUs (Intel Xeon 6975P-C).", "Our DFT code, HSE06 single point with band energies (19 atoms, 54 k-points, bands at 2 k-points): 2.5 min on 16 vCPUs (AMD EPYC).", "Our DFT code, r²SCAN single point with band energies (19 atoms, 81 k-points, bands at 4 k-points): 19 s on 4 vCPUs (Intel Xeon Platinum 8488C).", "Our DFT code, r²SCAN DFPT Γ-point phonons, permittivity and Born charges with their ground state (19 atoms, 54 k-points, further k-points of its own for the field's response): 2.0 min on 4 vCPUs (Intel Xeon 6975P-C).", "pydefect, finite-size charge corrections, 19 runs: 2 to 4 s each on 4 vCPUs (AMD EPYC), summing to 54 s.", "Its runs, timed or not, include those on the perfect crystal, and the semilocal search for the defect's structures."]}}